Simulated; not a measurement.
{"material": "amorphous Si₆₉Al₁₆Ti₁₅ oxide", "nominal_atomic_percent": {"Al": 5.48, "O": 65.75, "Si": 23.63, "Ti": 5.14}, "how_its_cells_were_made": "The learned potential PET-MAD-S 1.6 cooled 6 melts of about 102 atoms (starting temperature 4000 to 4500 K) at 87 to 98 K/ps, with its pressure corrected to DFT's, to 45% of their starting temperature, and then to 300 K in a few ps. VASP, in r²SCAN+rVV10 without spin, then relaxed each glass's atoms and volume at 0 K. Springs kept the hot anions from pairing. So fast a quench leaves more disorder than a real glass has, and the composition may really crystallise or unmix.", "cell": "Number 3 of 6. One cell's values scatter about the glass's.", "atoms_in_the_cell": {"Al": 4, "O": 66, "Si": 24, "Ti": 6}, "structure": {"method": "A learned potential's quench, last relaxed in r²SCAN+rVV10 by our DFT code.", "cubic_cell_side_angstrom": 11.246, "positions_angstrom": {"Al": [[5.6, 4.48, 4.73], [9.53, 4.33, 10.12], [0.1, 6.34, 4.3], [8.59, 8.92, 7.41]], "O": [[0.7, 7.92, 4.94], [9.21, 8.63, 9.15], [7.87, 3.79, 10.13], [10.22, 4.85, 0.46], [1.7, 10.81, 0.69], [9.78, 9.35, 4.39], [5.8, 8.72, 1.78], [2.78, 0.73, 9.73], [0.23, 2.26, 4.89], [5.92, 2.44, 0.27], [1.38, 5.15, 4.23], [7.73, 7.68, 6.61], [4.93, 3.59, 9.01], [1.32, 1.36, 7.04], [10.53, 0.3, 0.06], [5.8, 8.16, 8.93], [10.43, 2.76, 10.39], [3.43, 4.5, 11.19], [1.4, 4.66, 1.5], [4.31, 7.66, 4.14], [3.21, 5.89, 5.92], [1.52, 2.17, 0.36], [5.81, 6.13, 5.6], [3.19, 6.76, 1.54], [9.79, 0.58, 3.56], [0.22, 9.19, 10.59], [7.63, 6.87, 10.26], [10.29, 8.78, 6.93], [0.44, 10.49, 8.33], [6.66, 5.77, 8.04], [5.19, 5.93, 10.18], [10.75, 9.89, 1.97], [8.16, 5.04, 6.0], [9.96, 0.84, 7.02], [0.49, 10.51, 5.71], [4.1, 10.17, 8.24], [5.7, 3.41, 6.05], [9.91, 5.32, 8.77], [6.27, 11.2, 1.17], [3.86, 0.97, 0.86], [11.24, 6.96, 2.57], [7.15, 4.68, 3.79], [0.88, 7.15, 8.41], [7.42, 1.85, 7.58], [8.12, 9.99, 2.52], [7.92, 10.48, 7.41], [8.12, 6.61, 2.12], [8.9, 0.72, 9.37], [10.74, 2.7, 2.4], [8.43, 1.8, 0.5], [2.99, 5.43, 8.78], [5.36, 0.41, 9.98], [1.66, 6.41, 10.79], [5.61, 5.91, 2.16], [9.01, 2.94, 4.48], [9.76, 5.36, 3.73], [7.72, 9.32, 0.02], [10.61, 6.07, 6.02], [4.34, 8.06, 6.78], [0.52, 3.84, 7.14], [3.18, 8.02, 9.23], [7.5, 4.11, 1.41], [4.49, 1.34, 7.65], [4.08, 4.53, 3.94], [2.57, 3.28, 5.64], [9.76, 7.59, 0.28]], "Si": [[9.61, 10.28, 3.08], [1.15, 2.71, 6.16], [8.58, 8.12, 10.62], [10.27, 2.1, 3.84], [6.98, 9.78, 1.4], [4.33, 7.0, 5.6], [0.21, 0.2, 7.01], [7.4, 3.04, 0.22], [2.45, 5.58, 0.71], [4.15, 4.75, 9.76], [2.75, 4.69, 4.85], [5.36, 0.93, 0.27], [7.19, 6.2, 6.59], [8.51, 0.67, 7.8], [4.14, 0.38, 8.9], [8.69, 4.52, 4.55], [9.57, 1.39, 10.66], [0.17, 10.31, 0.56], [2.44, 0.89, 0.08], [4.37, 8.61, 8.3], [11.0, 9.08, 5.44], [6.33, 6.68, 9.35], [7.12, 5.4, 2.25], [2.2, 6.75, 9.31]], "Ti": [[11.16, 8.87, 8.86], [0.26, 3.37, 0.93], [9.95, 6.35, 1.64], [11.18, 5.51, 7.52], [4.66, 7.41, 2.37], [5.75, 2.62, 7.62]]}}, "density": {"method": "The volume that VASP's r²SCAN+rVV10 gave after the learned potential's quench.", "known_error": "It was 4% from the measured density (root mean square) in 45 oxide glasses and dense films.", "g_per_cm3": 2.48}, "thermal_conductivity": {"method": "Calculated by the harmonic theory of Allen and Feldman, in r²SCAN+rVV10 without spin, by our plane-wave PAW DFT code. That relaxed the cell's atoms again at its volume, to 0.003 eV/Å, and found its force constants by perturbation theory, at 500 eV and Γ. They were interpolated to 4×4×4 wavevectors, with the long-ranged forces of the Born charges. A mode's diffusivity sums its couplings to the others by the heat flux, and we gave that sum's delta function a Gaussian's standard deviation of 1.4 meV, which is four spacings of the lower half of the modes. The modes have Bose–Einstein statistics, and the structure is frozen at every temperature. Anharmonicity, the long free paths of sound waves, any electrons' heat and a film's interfaces are left out.", "known_error": "It usually reads low, and it failed its check on films. For about 55 bulk oxide glasses at room temperature, it gave a median 0.8 of the measured value, and 0.65 to 1.1 for eight in ten. About a quarter of those were measured as diffusivities, which we multiplied by our own heat capacities. For 19 oxide and nitride films the median was 0.8 too, but that range was 0.5 to 1.6, and it predicted the changes between one laboratory's films no better than assuming none. In–Zn and In–Ga–Zn oxides read 0.45 to 0.75, and no oxide of Hf or Zr could be checked. Other temperatures are nearly unchecked, and the cold values can be much lower still, as Si₃N₄'s was at 100 K.", "at_300_k_w_per_m_k": 0.835, "along_x_y_and_z_at_300_k_w_per_m_k": [0.847, 0.919, 0.74], "by_temperature_w_per_m_k": {"100 K": 0.416, "150 K": 0.58, "200 K": 0.693, "250 K": 0.774, "300 K": 0.835, "400 K": 0.92, "500 K": 0.974, "600 K": 1.01}}, "dielectric_response": {"method": "Perturbation theory in r²SCAN+rVV10 by our DFT code, on a shifted 2×2×2 mesh, with the ions' part from the harmonic modes at Γ. One soft mode can dominate that part in a cell.", "known_error": "These weren't themselves checked against measurements. In 356 oxide cells both constants were a median 2% above those of a method in VASP, whose static constant erred by about 25% against measured oxides. That one was 1.6 to 1.8 times too high for five of nine films with much La or Zr, and only 0.4 to 0.6 of the four highest measured constants, those of Nb₂O₅, SrTa₂O₆, LaLuO₃ and a bismuth borate.", "electronic_dielectric_constant": 2.52, "static_dielectric_constant": 5.12, "mean_born_charges_e": {"Al": 2.82, "O": -1.74, "Si": 3.38, "Ti": 3.8}}, "run_times": ["r²SCAN+rVV10 relaxation, perturbation theory with a field and Allen–Feldman sums in our DFT code (100 atoms): 425 s on 16 vCPUs (AMD EPYC)."]}